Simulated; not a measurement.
{"formula": "Ba2Bi3Sb2", "space_group": "C2/m", "property": "relaxed structure and formation energy", "method": {"name": "r²SCAN+rVV10", "program": "dft"}, "notes": ["A learned potential took the relaxation's first steps, and DFT finished it. No distortion of lower symmetry was looked for, except any that an order of spins or orbitals brings, so the crystal may be unstable against one.", "The values with spin–orbit coupling rest on a further run, with no atom moved. All the others leave it out.", "The hull is built from a list of measured and predicted phases of these elements, in the same method. Most of those were relaxed by a learned potential and then loosely by DFT, which in a few left the potential's cell as it was.", "Without spin–orbit coupling, which lowers free atoms of Tl, Pb, Bi and Po, the cohesive energy is too high.", "The states at the Fermi level are averaged over about 0.1 eV.", "A label such as Bi1 counts that element's sites, in the structure's order.", "The formation energy is relative to bcc Ba, rhombohedral Bi and rhombohedral Sb.", "Our list of phases has no other structure of this formula, so none was compared."], "values": {"formation_energy_eV_per_atom": -0.637, "energy_above_hull_meV_per_atom": 104, "cohesive_energy_eV_per_atom": 3.16, "band_gap_eV": 0.0, "states_at_fermi_level_per_eV_per_atom": 0.4, "unenhanced_sommerfeld_coefficient_mJ_per_K2_per_mol_of_atoms": 0.95, "density_g_per_cm3": 7.53, "volume_Å3_per_atom": 36.09, "magnetic_order": "none", "formation_energy_with_spin_orbit_eV_per_atom": -0.64, "band_gap_with_spin_orbit_eV": 0.0, "states_at_fermi_level_with_spin_orbit_per_eV_per_atom": 0.42, "dimensions_of_bonding": 3, "is_polar": false, "nearest_neighbours_Å": {"Bi–Sb": 3.05, "Bi–Bi": 3.28, "Ba–Sb": 3.6}, "neighbours": {"Ba": "5 Sb at 3.60 to 4.00 Å and 5 Bi (2 at 3.66, 1 at 3.72 and 2 at 3.88 Å) [2 more Bi at 4.22 Å]", "Bi1": "2 Bi at 3.28 Å (180° apart) and 4 Ba at 3.66 Å", "Bi2": "3 Sb (2 at 3.05 and 1 at 3.28 Å), 2 Bi at 3.28 and 3.33 Å and 3 Ba (1 at 3.72 and 2 at 3.88 Å) [2 more Ba at 4.22 Å]", "Sb": "3 Bi (2 at 3.05 and 1 at 3.28 Å) and 5 Ba at 3.60 to 4.00 Å [2 more Bi at 3.81 Å]"}, "lowest_mixture_of_other_formulas": [{"formula": "BaBiSb", "space_group": "P2_1/m", "share_of_atoms": 0.857, "formation_energy_eV_per_atom": -0.864, "structure_is_by_analogy": true}, {"formula": "Bi", "share_of_atoms": 0.143}], "energy_above_that_mixture_meV_per_atom": 104}, "structure": {"cell": {"a": 12.408, "b": 5.464, "c": 7.546, "beta": 98.99}, "sites": [["Ba", "4i", 0.3708, 0, 0.2119], ["Bi", "2a", 0, 0, 0], ["Bi", "4i", 0.118, 0, 0.4205], ["Sb", "4i", 0.3349, 0, 0.7298]], "relaxed_in": "r²SCAN+rVV10", "before_relaxation": {"source": "a calculated one from the Alexandria database", "space_group": "C2/m", "cell": {"a": 12.339, "b": 5.6, "c": 7.713, "beta": 100.05}, "sites": [["Ba", "4i", 0.3699, 0, 0.2076], ["Bi", "2a", 0, 0, 0], ["Bi", "4i", 0.1173, 0, 0.4175], ["Sb", "4i", 0.333, 0, 0.7267]]}}, "notes_on_the_results": {"notes": ["No moments survive from a start with parallel spins."], "on_the_method": {"known_error": "On compounds with a large volume per atom in our tests, it missed measured formation enthalpies by 0.06 eV per atom and volumes by 1.7% on average. Its competing phases and elements may have used any of our builds. Put on one zero, their energies agreed within 0.13 meV per atom in nine of ten, but about one magnetic run in fifty ended in another state."}}, "run_times": {"relaxation_and_ground_state": ["The learned potential PET-MAD, first guess at the structure, which DFT may not use (7 atoms): 15 s on 4 vCPUs (AMD EPYC).", "r²SCAN+rVV10 single point, 2 runs (7 atoms): 15 s (36 k-points, spin-polarised) and 15 s (162 k-points, light settings) on 4 vCPUs (Intel Xeon).", "r²SCAN+rVV10 single point (7 atoms, 162 k-points, spin-polarised, light settings): 5 s on 16 vCPUs (AMD EPYC).", "r²SCAN+rVV10 relaxation, 2 runs (7 atoms): 17 s (162 k-points, 9 steps) and 35 s (384 k-points, 8 steps) on 16 vCPUs (Intel Xeon).", "r²SCAN+rVV10 single point with band energies (7 atoms, 240 k-points, bands at 282 k-points): 8 s on 16 vCPUs (AMD EPYC).", "r²SCAN+rVV10 single point with density of states (7 atoms, 100 k-points, 800-point k-mesh for the density of states): 10 s on 16 vCPUs (AMD EPYC).", "r²SCAN+rVV10+SOC single point with density of states (7 atoms, 100 k-points, 800-point k-mesh for the density of states): 27 s on 16 vCPUs (AMD EPYC).", "Together these used 30 vCPU-minutes."]}}